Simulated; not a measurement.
{"formula": "C12H12BBrCdN8", "space_group": "P4/n", "property": "electric field gradients and quadrupole couplings", "method": {"name": "r²SCAN+rVV10", "program": "dft", "known_error": "In our tests on 74 crystals, 83 quadrupole couplings of various elements lay typically 10% from the measured ones, and within 25% four times in five, though small ones can be far off."}, "notes": ["The gradients are for atoms at rest. Vzz is the tensor's principal value of largest size. A coupling is the size of eQVzz/h, for the isotope's tabulated quadrupole moment Q (Stone, IAEA, INDC(NDS)-0833, 2021). A site's number counts its element's sites in the structure's order.", "Our tests had no ²H, and no ¹⁴N in a molecule. Where water or a CH₃, NH₃ or NH₄ group turns, a measured coupling is an average, and can be far smaller.", "The remaining notes are on the crystal's structure and ground state.", "The gap in r²SCAN+rVV10 is typically 20 to 30% too narrow, by our tests."], "caution": "The crystal's structure or ground state is in some doubt; see the notes after the results.", "structure": {"origin_choice": 2, "cell": {"a": 11.219, "c": 5.869}, "sites": [["Cd", "2c", 0.25, 0.25, 0.3049], ["B", "2a", 0.25, 0.75, 0], ["C", "8g", 0.0143, 0.6436, 0.6068], ["C", "8g", 0.0312, 0.7824, 0.8582], ["C", "8g", 0.1283, 0.6389, 0.6879], ["N", "8g", 0.0455, 0.266, 0.2853], ["N", "8g", 0.1389, 0.7277, 0.8496], ["H", "8g", 0.0106, 0.8551, 0.9715], ["H", "8g", 0.0283, 0.4084, 0.5243], ["H", "8g", 0.0818, 0.7978, 0.3552], ["Br", "2c", 0.25, 0.25, 0.7854]], "relaxed_in": "r²SCAN+rVV10", "starting_structure": "a measured one from the Crystallography Open Database"}, "values": {"sites": {"Cd": {"Vzz_1e21_V_per_m2": 15.4, "asymmetry": 0.0}, "B": {"Vzz_1e21_V_per_m2": 0.033, "asymmetry": 0.0, "isotope": "11B", "quadrupole_coupling_size_MHz": 0.032, "highest_NQR_line_MHz": 0.016}, "C1": {"Vzz_1e21_V_per_m2": -1.97, "asymmetry": 0.14}, "C2": {"Vzz_1e21_V_per_m2": -2.08, "asymmetry": 0.1}, "C3": {"Vzz_1e21_V_per_m2": -2.4, "asymmetry": 0.42}, "N1": {"Vzz_1e21_V_per_m2": -5.69, "asymmetry": 0.29, "isotope": "14N", "quadrupole_coupling_size_MHz": 2.81, "highest_NQR_line_MHz": 2.31}, "N2": {"Vzz_1e21_V_per_m2": 3.36, "asymmetry": 0.68, "isotope": "14N", "quadrupole_coupling_size_MHz": 1.66, "highest_NQR_line_MHz": 1.53}, "H1": {"Vzz_1e21_V_per_m2": 2.92, "asymmetry": 0.1, "isotope": "2H", "quadrupole_coupling_size_MHz": 0.202, "highest_NQR_line_MHz": 0.156}, "H2": {"Vzz_1e21_V_per_m2": 2.95, "asymmetry": 0.08, "isotope": "2H", "quadrupole_coupling_size_MHz": 0.204, "highest_NQR_line_MHz": 0.157}, "H3": {"Vzz_1e21_V_per_m2": 2.92, "asymmetry": 0.1, "isotope": "2H", "quadrupole_coupling_size_MHz": 0.202, "highest_NQR_line_MHz": 0.156}, "Br": {"Vzz_1e21_V_per_m2": 17.2, "asymmetry": 0.0, "Vzz_axis": "along c (towards a neighbouring Cd)", "isotope": "79Br", "quadrupole_coupling_size_MHz": 128, "highest_NQR_line_MHz": 64.1}}}, "ground_state": {"method": "r²SCAN+rVV10", "program": "dft", "energy_above_hull_meV_per_atom": 166, "magnetic_order": "none"}, "notes_on_the_results": {"notes": ["By Löwdin's projections, Br's p orbital along the axis of Vzz holds 1.85 electrons, and the two across it 1.96 each on average. These counts move charge from anions to cations, so they compare only between sites with like neighbours, and to about 0.03 electron. In our tests an imbalance of under 0.2 electron followed the gradient poorly.", "The remaining notes are on the crystal's structure and ground state.", "Its volume ends 9% smaller and its cell's c ends 12% shorter than in the measured structure from which it began.", "The crystal's strongest bonds, judged by their lengths, formed layers before its relaxation, and now form a three-dimensional network."]}, "run_times": {"this_property": ["r²SCAN+rVV10 single point with electric field gradients (70 atoms, 72 k-points): 20 s on 16 vCPUs (AMD EPYC).", "r²SCAN+rVV10 single point (70 atoms, 72 k-points): 32 s on 16 vCPUs (AMD EPYC).", "Together these used 14 vCPU-minutes."]}}